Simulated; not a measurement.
{"formula": "VP2H8Br6", "space_group": "I4/m", "property": "refractive index and optical absorption", "method": {"name": "r²SCAN+rVV10 by independent particles, moved to HSE06's gap, without excitons, local fields, phonons or spin–orbit coupling", "program": "dft", "known_error": "We have no test on magnets, and in our tests on 54 other crystals with direct gaps over 1.2 eV, it missed the refractive index measured below the gap by 3% on average."}, "notes": ["HSE06 can hold up moments and open a false gap in a compound that is really a metal, as many with one d electron or a mixed valence are.", "The onsets share the error of HSE06's gap. In our tests on 44 magnetic insulators of 3d metals, HSE06 missed the measured gap, mostly an edge of absorption, by 0.7 eV on average, and was usually too wide.", "Coordinates of k are in the reciprocal axes of the conventional cell.", "The remaining notes are on the crystal's structure and ground state.", "Without a U, the gap in r²SCAN+rVV10 of a compound with moments on an open d shell can be several times too narrow.", "r²SCAN+rVV10 can choose the wrong magnetic order, or give one to a crystal that really has none."], "caution": "Some of these results are doubtful; see the notes after them.", "structure": {"cell": {"a": 7.821, "c": 9.716}, "sites": [["V", "2a", 0, 0, 0], ["P", "4d", 0, 0.5, 0.25], ["H", "16i", 0.095, 0.388, 0.3327], ["Br", "4e", 0, 0, 0.2476], ["Br", "8h", 0.1917, 0.2611, 0]], "relaxed_in": "r²SCAN+rVV10", "starting_structure": "a calculated one, made by putting other elements into a structure from the Materials Project or the Crystallography Open Database and relaxing it with the learned potential PET-OMat"}, "values": {"refractive_index_at_long_wavelengths": 2.12, "electronic_permittivity": 4.51, "refractive_index_at_589_nm": 2.49, "refractive_index_at_589_nm_by_polarisation": {"across c": 2.25, "along c": 2.91}, "birefringence_at_long_wavelengths": 0.244, "birefringence_at_589_nm": 0.66, "abbe_number": null, "onset_of_direct_absorption_at_1_per_μm_eV": 2.11, "onset_above_band_gap_eV": 0.35, "onset_of_direct_absorption_at_10_per_μm_eV": 2.34, "direct_absorption_at_589_nm_per_μm": 0.9, "efficiency_of_an_ideal_solar_cell_0.5_μm_thick_by_direct_absorption_percent": 18.8}, "ground_state": {"method": "r²SCAN+rVV10", "program": "dft", "energy_above_hull_meV_per_atom": 0, "magnetic_order": "ferromagnetic", "kind_of_order_is_decided_in_this_method": false}, "notes_on_the_results": {"notes": ["Every transition is moved up by 1.20 eV, which makes the least direct gap 1.82 eV, as in HSE06. The band gap in HSE06 is 1.76 eV, and without phonons nothing is absorbed between the two.", "The transition across r²SCAN+rVV10's least direct gap, at the zone-boundary point k = (0.5, 0.5, 0), is forbidden or nearly so: its Kane energy 2|p|²/m is under 0.01 eV. No transition at that point up to 3.0 eV higher has a mean Kane energy of 1 eV.", "Some polarisation reaches 1 per μm at 2.09 eV, and at 2.22 eV all of them do, a spread of 0.13 eV. By axis, it is first reached at 2.22 eV across c and 2.09 eV along c.", "Up to 9 eV, the mean ε₂, smoothed by 0.1 eV, has 6 peaks, of which the lowest in energy and the most prominent are 3.3 at 2.5 eV, 2.5 at 3.3 eV, 3.1 at 4.9 eV and 5.1 at 7.4 eV.", "Light of 589 nm lies above the direct gap, so the index there is the real part of a complex one, which we haven't tested and which can change fast with the wavelength. The mean index doesn't rise from 656 nm to 486, where it is 2.35 and 2.10, so it has no Abbe number.", "Sunlight (AM1.5G) offers 20.8 mA/cm² above the band gap of 1.76 eV, of which a film 500 nm thick on a mirror, with no reflection at its front, absorbs 14.1 by direct transitions. With only the radiative loss of a perfect absorber with that gap, a film's efficiency would be 18.8%. That is as uncertain as the absorption near the edge.", "The shift exceeds the gap that it corrects, so the strength of the absorption near the edge is uncertain. Where that absorption is strong, the index is uncertain too, even at long wavelengths. In a magnet one shift for all transitions is crude, and those within an ion's own shell, which colour many such crystals, are missing.", "The remaining notes are on the crystal's structure and ground state.", "The magnetic order is undecided, since the lowest states are too close to rank with confidence. The spins lie 7.4 Å or more apart and hardly couple, so they would be paramagnetic at all but the lowest temperatures.", "The gap depends on the order: in r²SCAN+rVV10 and on the same k-points, another state, with opposed spins and no net moment, has a gap that is 0.07 eV wider."]}, "run_times": {"this_property": ["HSE06 single point with band energies (17 atoms, 3×3×3 k-mesh, bands at 4 k-points, spin-polarised): 26 s on 16 vCPUs (Intel Xeon).", "r²SCAN+rVV10 single point with independent-particle optics (17 atoms, 128 k-points, 102 bands, k·p interpolation between the k-points, spin-polarised): 41 s on 16 vCPUs (Intel Xeon).", "r²SCAN+rVV10 single point with independent-particle optics (17 atoms, 128 k-points, 1 k-point for the optics, 29 empty bands, spin-polarised): 38 s on 16 vCPUs (Intel Xeon).", "Together these used 28 vCPU-minutes."]}}